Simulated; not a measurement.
{"formula": "Ba3Ta2O8", "space_group": "R-3m", "property": "Seebeck coefficient against doping and temperature", "of": {"carriers": "holes"}, "method": {"name": "Boltzmann equation at a constant relaxation time, on r²SCAN's bands with spin–orbit coupling", "program": "The DFT code and BoltzTraP2 26.3.1", "known_error": "In our only tests with gaps over 1 eV in r²SCAN, on three oxides and TiCoSb, whose gaps reach 2.2 eV, it fell short of all 14 measured coefficients, typically by a third."}, "notes": ["BoltzTraP2 interpolated the bands from 85 k-points that symmetry leaves distinct, and misses further points near the edges by about 2 meV.", "Each mass is that of one parabolic band with as many holes and the same conductivity or Seebeck coefficient.", "The values without an axis are for grains of all orientations side by side.", "While one sign of carrier conducts, the coefficient depends on how the relaxation time changes with energy, and not on its length. The second set of values has scattering in proportion to the density of states, which in doped crystals missed measurements by more, nearly always falling short, and sometimes had the wrong sign.", "Doping only moves the Fermi level in the static crystal's bands, which is crude at 10²¹ per cm³. Phonon drag and polarons are left out, and whether the crystal can be so doped or so heated isn't calculated.", "The remaining notes are on the crystal's structure and ground state.", "In a wide-gap oxide of Ti, V, Nb, Ta, Mo or W, the gap in r²SCAN is typically 0 to 15% below the measured edge of absorption, by our tests."], "caution": "Some of these results are doubtful; see the notes after them.", "structure": {"cell": {"a": 6.073, "c": 21.344}, "sites": [["Ba", "3a", 0, 0, 0], ["Ba", "6c", 0, 0, 0.199], ["Ta", "6c", 0, 0, 0.4055], ["O", "6c", 0, 0, 0.3193], ["O", "18h", 0.1662, 0.8338, 0.5656]], "relaxed_in": "r²SCAN", "starting_structure": "a calculated one, made by putting other elements into a structure from the Materials Project or the Crystallography Open Database and relaxing it with the learned potential PET-OMat"}, "values": {"net_doping_per_cm3": [1e+18, 1e+19, 1e+20, 1e+21], "seebeck_coefficient_microvolt_per_K": {"300 K": [791, 593, 395, 198], "600 K": [840, 641, 443, 243], "900 K": [869, 671, 473, 274]}, "seebeck_coefficient_with_scattering_by_density_of_states_microvolt_per_K": {"300 K": [753, 554, 357, 167], "600 K": [818, 619, 421, 223], "900 K": [856, 657, 459, 261]}, "seebeck_coefficient_by_axis_microvolt_per_K": {"a": {"300 K": [783, 584, 386, 191], "600 K": [838, 640, 441, 243], "900 K": [873, 675, 476, 278]}, "c": {"300 K": [802, 603, 405, 206], "600 K": [842, 643, 444, 244], "900 K": [865, 667, 468, 269]}}, "conductivity_over_relaxation_time_1e18_per_ohm_m_s": {"300 K": [0.0053, 0.053, 0.53, 5.0], "600 K": [0.0034, 0.034, 0.34, 3.2], "900 K": [0.0024, 0.024, 0.24, 2.3]}, "conductivity_over_relaxation_time_by_axis_1e18_per_ohm_m_s": {"a": {"300 K": [0.0044, 0.044, 0.43, 4.0], "600 K": [0.0027, 0.027, 0.27, 2.5], "900 K": [0.0019, 0.019, 0.19, 1.8]}, "c": {"300 K": [0.0072, 0.072, 0.72, 6.9], "600 K": [0.0049, 0.049, 0.49, 4.6], "900 K": [0.0034, 0.034, 0.34, 3.2]}}, "fermi_level_below_the_valence_band_top_eV": {"300 K": [-0.18, -0.12, -0.06, 0.01], "600 K": [-0.42, -0.3, -0.18, -0.05], "900 K": [-0.67, -0.49, -0.31, -0.13]}, "conductivity_mass_in_electron_masses": {"300 K": [5.3, 5.3, 5.3, 5.7], "600 K": [8.2, 8.2, 8.2, 8.7], "900 K": [12, 12, 12, 12]}, "seebeck_mass_in_electron_masses": {"300 K": [10, 10, 10, 9.4], "600 K": [7.3, 7.3, 7.3, 6.9], "900 K": [6.1, 6.1, 6.1, 5.9]}, "highest_power_factor_over_relaxation_time_1e10_W_per_m_K2_s": {"300 K": 19, "600 K": 19, "900 K": 17}, "doping_at_that_power_factor_per_cm3": {"300 K": 1e+21, "600 K": 1e+21, "900 K": 1e+21}, "seebeck_coefficient_at_that_power_factor_microvolt_per_K": {"300 K": 198, "600 K": 243, "900 K": 274}, "gap_of_these_bands_eV": 5.21}, "ground_state": {"method": "r²SCAN", "program": "dft", "energy_above_hull_meV_per_atom": 51, "magnetic_order": "none"}, "notes_on_the_results": {"notes": ["The holes are so heavy that they may hop rather than move in bands, which the calculation assumes.", "The bands have a gap of 5.21 eV, against a gap of 5.22 eV without spin–orbit coupling.", "Within 0.3 eV of their top, the valence bands have maxima at the zone-boundary point k = (0, 0, 1.5) (one valley), at the zone-boundary point k = (0, 0, 1.5) (one valley, 0.04 eV lower), at the zone-boundary point k = (0, 0.5, 1) (3 valleys, 0.04 eV lower), at the zone-boundary point k = (0, 0, 1.5) (one valley, 0.09 eV lower) and further off at other points. Here k is in the reciprocal axes of the conventional cell. Valleys with a barrier of under 15 meV between them count as one.", "The highest power factor is sought among the dopings of 10¹⁷ to 10²¹ per cm³ that give the coefficient the carriers' own sign, and leave the Fermi level within 0.5 eV of the gap. At 300, 600 and 900 K it is still rising at one of those limits."]}, "run_times": {"this_property": ["r²SCAN+SOC single point with band energies, 3 runs (13 atoms, 50 k-points): from 10 s (bands at 22 k-points) to 25 s (bands at 75 k-points) on 16 vCPUs (AMD EPYC), summing to 47 s.", "BoltzTraP2, band interpolation and Boltzmann transport (13 atoms, 16 bands, 85 irreducible k-points): 7 s on 4 vCPUs (AMD EPYC).", "BoltzTraP2, band interpolation and search for valleys (13 atoms, 16 bands, 85 irreducible k-points): 3 s on 4 vCPUs (AMD EPYC).", "Together these used 13 vCPU-minutes."]}}